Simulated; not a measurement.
{"formula": "Sc4Mg5Ag2", "space_group": "P2/m", "property": "optical response and colour of a metal", "method": {"name": "r²SCAN", "program": "dft", "known_error": "In our tests on 21 metals, its reflectance near 633 nm missed the measured one by 4 percentage points in the median, but by 19 to 28 in copper, TiN and AuAl₂, and in an earlier test by 38 in VN."}, "notes": ["The spectrum is that of independent particles, without local fields or spin–orbit coupling. The free electrons' damping isn't calculated, but taken as 0.1 eV. The transitions between bands are smeared by 0.1 eV, and their lifetimes, which would smooth peaks and dips, are left out.", "A reflectance is a flat surface's at normal incidence, and the colour is that of its mirror reflection in daylight. They and ε are means over polarisations. The film is free-standing and has that mean ε, and the sunlight is AM1.5G. The sphere is far smaller than the wavelength, and a value for a range is a mean over photon energy.", "The lowest plasmon is taken as the first energy at which ε₁ rises through zero with an ε₂ under 2, or under 5 if that zero is sharp. The strongest peak of energy loss can lie far higher. Over 8 eV ε₁ often grazes zero, so the plasmon can be many eV wide, and another zero could have counted. Its energy hasn't been tested against measurement."], "values": {"unscreened_plasma_energy_of_free_electrons_eV": 3.27, "least_unscreened_plasma_energy_over_polarisations_eV": 2.72, "polarisation_of_plasmon_and_onset": "in the direction in which the crystal conducts best", "lowest_plasmon_eV": 11.33, "interband_onset_eV": null, "reflectance_percent": {"450 nm": 55, "550 nm": 60, "633 nm": 62, "650 nm": 63}, "permittivity_at_633_nm": {"ε1": -8.1, "ε2": 14}, "interband_ε2": {"0.5 eV": 103, "0.75 eV": 58, "1 eV": 35, "1.25 eV": 24, "1.5 eV": 18, "2 eV": 13, "3 eV": 7.4, "5 eV": 6.0}, "plasmonic_quality_−ε1/ε2_at_633_nm": 0.6, "colour_CIELAB": {"L*": 82, "a*": 0, "b*": 5, "C*": 5}, "sunlight_absorbed_by_an_opaque_piece_percent": 34, "daylight_through_a_10_nm_film_percent": 33, "width_of_hyperbolic_range_eV": 0.0, "absorption_of_a_small_sphere_in_water_um2_per_um3": {"400 to 700 nm": 26, "700 to 1350 nm": 5.4}, "mean_interband_ε2_from_800_to_2500_nm": 43}, "structure": {"cell": {"a": 7.665, "b": 3.25, "c": 9.916, "beta": 92.7}, "sites": [["Sc", "2m", 0.2566, 0, 0.5525], ["Sc", "2m", 0.3413, 0, 0.1231], ["Mg", "1b", 0, 0.5, 0], ["Mg", "2n", 0.0588, 0.5, 0.3076], ["Mg", "2n", 0.3066, 0.5, 0.8371], ["Ag", "2n", 0.4365, 0.5, 0.3602]], "relaxed_in": "r²SCAN", "starting_structure": "a calculated one from the Alexandria database"}, "ground_state": {"method": "r²SCAN", "program": "dft", "energy_above_hull_meV_per_atom": 65, "magnetic_order": "none"}, "notes_on_the_results": {"notes": ["The free electrons' plasma energy is 3.27 eV (3.8 along b, 3.2 perpendicular to the bc plane and 2.7 along c). The plasmon is given for light polarised in the direction in which the crystal conducts best. With the transitions between bands, the lowest plasmon lies at 11.33 eV, where that polarisation's ε₁ rises through zero and ε₂, with the free electrons' part, is 0.36.", "For light polarised in the direction in which the crystal conducts best, the ε₂ of the transitions between bands is already over 1 at 0.3 eV, the lowest energy that is looked at, so no onset is given. A clear window, in which it stays under 1 just above the plasmon, is looked for only where the plasmon lies under 5 eV.", "At 633 nm, depending on the polarisation, the reflectance runs from 61 to 64%, a contrast of 3 points.", "The absorption of a small sphere of it in water has no strong, clear peak between 0.5 and 5 eV, but rises to 90 μm² per μm³ by 5 eV. The sphere's plasmon needs ε₁ near −3.5 and a small ε₂.", "From 3.73 eV to 3.81 eV, ε₁ is negative for one polarisation and positive for another. But to count as hyperbolic it has to be larger in size than ε₂ in both, and no such range is 0.05 eV wide. Within that stretch it comes nearest at 3.76 eV, where ε is −4.0 + 6.6i along b and 0.06 + 6.8i at 29° from a."]}, "run_times": {"this_property": ["r²SCAN single point with independent-particle optics (11 atoms, 264 k-points, 132-point k-mesh for the optics, 158 bands, k·p interpolation between the k-points): 35 s on 16 vCPUs (AMD EPYC)."]}}